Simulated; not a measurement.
{"kind": "a ferroelectric domain wall's energy and its barrier to moving", "material": "AlN", "phase": "wurtzite (P6₃mc), whose non-polar parent has flat hexagonal layers. That phase is assumed, and needn't be the stable one, nor switch in practice", "condition": "on its own relaxed lattice", "wall": "180° wall on (31-40), an IDB* with a kink every 3½ cells, whose step moves those kinks", "method": "Plane-wave PAW DFT at 0 K, with no applied field and no zero-point energy, in our DFT code, whose builds are named with the runs below. The main method is r²SCAN+rVV10, on whose forces the structures were relaxed. The periodic cell has 140 sites and two walls, and is 26 Å long. Its first two vectors are the single domain's, and its third was free. The two domains were joined at a plane and relaxed, from 3 starts. The learned potential PET-MAD then relaxed 15 shaken or shifted copies of one wall, and found no other low form that passed our tests. The step is a climbing elastic band of 7 images, on which one wall moves by 0.75 Å to its next like place, everywhere at once. PET-MAD relaxed 4 starting paths, and DFT 1 of them, with steps that the potential proposed. All that was done again in r²SCAN and PBEsol, each from its own relaxed crystal. The values in LDA and HSE06 are single points on the main method's structures, stretched to each one's own lattice, which tend to agree better than separate relaxations would. Our DFT code's energies are on a 4×2×1 k-mesh through Γ, where the relaxations had it shifted, at a cutoff of 540 eV (510 in HSE06). Its search for lower electronic states was on for each of those points, which were closed shells, without spin. A real wall moves far more easily, by small nuclei and with the help of heat.", "numerical_checks": "In a few early wurtzites and PbTiO₃, VASP's wall energies and barriers on the same structures lay within 3% of these. In 19 walls a search three times as wide changed no energy by over 0.1%, and lowered no barrier by over 3.4 mJ/m² (7%). In short cells of 17 wurtzites and PbTiO₃ the RPA's wall energies lay 3 to 14% over r²SCAN's, and its barriers within 9%. In AgI, CuI and CuBr its energies were 25 to 290% higher, and its barriers up to 41%. In nine fluorites its energies lay within 3%, but for the Pbca wall's, which were about 10 mJ/m² (35 to 71%) lower, and its barriers were up to 54% higher. In longer cells GaN's values moved by under 1%, and the energy and barrier of PbTiO₃'s 90° wall by 1.5 and 11%.", "series": ["Domain walls in AlN, on its own relaxed lattice, changing the wall", "The 180° wall on (31-40), an IDB* with a kink every 3½ cells, whose step moves those kinks, in bulk AlN that is strained across its polar axis, changing the biaxial strain", "The 180° wall on (31-40), an IDB* with a kink every 3½ cells, whose step moves those kinks, in crystals of the wurtzite family on their own lattices, changing the crystal"], "lab_check": "No measured barrier or binding energy was found, nor any directly measured wall energy, so those are unchecked. The main method met five of six marks on walls' structure and gap, which were set beforehand. At GaN's (10-10) wall one domain's Ga layers lie 7.5 pm along c from the other's N layers, against a measured 8 ± 1 (7% less), and the wall expands by 4.7 pm, against 0 ± 4, which is the miss (1.7% of the planes' spacing; Labat et al., doi:10.1021/acsnano.5b03857). That plane is lower than (11-20), as is seen. The gap there is unchanged within 0.4%, where luminescence suggests a fall of 0.55% (arXiv:1607.04036). That met its mark only barely, so small changes of a gap shouldn't be trusted. In GaN with 31% Sc, the steps between facing columns are 2% larger for the metals, and 15% smaller for N, than those imaged in a film that its authors modelled at that share (arXiv:2312.08645).", "wall_energy_mJ_per_m2": {"r²SCAN+rVV10": 285.8, "r²SCAN": 272.1, "PBEsol": 281.0, "LDA": 296.1, "HSE06": 276.5}, "barrier_to_one_step_mJ_per_m2": {"r²SCAN+rVV10": 147.5, "r²SCAN": 147.5, "PBEsol": 134.5, "LDA": 141.9, "HSE06": 145.5}, "agreement": "The methods agree on the sign of the wall's energy, and span 8% of the largest value. The methods agree on the sign of the barrier, and span 9% of the largest value.", "frame": "The wall lies in the xy plane, with the domain A above it and B below, and a step moves it upwards, so that B grows. From the non-polar parent, A's cations are shifted against its anions towards +x, and B's towards −x, and at a 90° wall both towards +z as well. A row is a line of atoms along x.", "in_r²SCAN+rVV10": {"single_domain": {"lattice_Å": {"a": 3.104, "c": 4.973}, "change_of_polarisation_as_the_wall_passes_by_Berry_phases_µC_per_cm2": 269.7}, "expansion_across_the_wall_pm": 3, "offset_of_A's_cation_lattice_from_B's_along_x_and_y_pm": [69, 0], "rows_across_the_wall": {"columns": "element, height above the wall (Å), shift along x (Å) from the middle of its three anions in the basal plane and the two along c", "rows": ["Al -6.1 -0.588", "Al -5.8 -0.588", "Al -5.3 -0.588", "Al -5.1 -0.587", "Al -4.6 -0.591", "Al -4.3 -0.587", "Al -3.9 -0.592", "Al -3.6 -0.589", "Al -3.1 -0.591", "Al -2.9 -0.591", "Al -2.4 -0.593", "Al -2.1 -0.590", "Al -1.6 -0.479", "Al -1.4 -0.592", "Al -0.9 -0.480", "Al -0.6 -0.479", "Al -0.1 -0.480", "Al 0.1 0.480", "Al 0.6 0.479", "Al 0.9 0.480", "Al 1.4 0.592", "Al 1.6 0.479", "Al 2.1 0.590", "Al 2.4 0.593", "Al 2.9 0.591", "Al 3.1 0.591", "Al 3.6 0.589", "Al 3.9 0.592", "Al 4.3 0.587", "Al 4.6 0.591", "Al 5.1 0.587", "Al 5.3 0.588", "Al 5.8 0.589", "Al 6.1 0.588", "Al 6.6 0.588"]}, "bonds_and_charges": {"about": "An ion's neighbours are the counter-ions within 1.27 times the mean of its three shortest bonds.", "in_a_domain": {"Al": {"ions_by_number_of_neighbours": {"4": 2}, "shortest_mean_longest_bond_Å": [1.886, 1.889, 1.898], "least_and_most_Bader_charge": [2.5, 2.5]}, "N": {"least_and_most_Bader_charge": [-2.5, -2.5]}}, "within_2.9_Å_of_the_wall": {"Al": {"ions_by_number_of_neighbours": {"4": 16}, "shortest_mean_longest_bond_Å": [1.854, 1.883, 1.92], "least_and_most_Bader_charge": [2.5, 2.51]}, "N": {"least_and_most_Bader_charge": [-2.51, -2.5]}}, "the_same_at_the_top_of_the_step": {"Al": {"ions_by_number_of_neighbours": {"3": 1, "4": 15}, "shortest_mean_longest_bond_Å": [1.838, 1.881, 1.962], "least_and_most_Bader_charge": [2.49, 2.51]}, "N": {"least_and_most_Bader_charge": [-2.52, -2.48]}}}, "step": {"wall's_area_in_the_cell_Å2": 55.6, "images'_energies_meV": [0, 202, 455, 512, 404, 512, 456, 208, 0], "share_of_the_step's_dipole_by_formal_charges": [0.0, 0.12, 0.24, 0.32, 0.5, 0.68, 0.76, 0.88, 1.0], "furthest_move": "Al, by 0.67 Å", "order": "The cell's 2 moving rows go one after another.", "field_that_would_tilt_every_image_below_the_start_to_first_order_MV_per_cm": 27.0}}, "in_r²SCAN": {"lattice_Å": {"a": 3.107, "c": 4.979}, "change_of_polarisation_as_the_wall_passes_by_Berry_phases_µC_per_cm2": 269.3}, "in_PBEsol": {"lattice_Å": {"a": 3.113, "c": 4.983}, "change_of_polarisation_as_the_wall_passes_by_Berry_phases_µC_per_cm2": 267.3}, "band_edges": {"about": "On the k-mesh, with the potentials lined up in the middles of the domains.", "r²SCAN+rVV10": {"gap_of_a_single_domain_eV": 4.894, "gap_of_the_cell_with_walls_eV": 4.77, "shifts_of_its_valence_and_conduction_edges_eV": [0.1, -0.03]}, "HSE06": {"gap_of_a_single_domain_eV": 5.629, "gap_of_the_cell_with_walls_eV": 5.509, "shifts_of_its_valence_and_conduction_edges_eV": [0.1, -0.02]}}, "structure_in_r²SCAN+rVV10": {"about": "The atoms within 5.5 Å of the plane where the domains were joined, in Å.", "cell": [[4.973, 0.0, 0.0], [0.0, 11.191, 0.0], [0.0, 6.454, 26.161]], "atoms": ["Al 2.215 5.073 -5.362", "N 0.317 5.073 -5.361", "Al -0.270 0.338 -5.108", "N 2.803 0.339 -5.110", "Al 2.214 2.062 -4.618", "N 0.317 2.062 -4.615", "Al -0.270 8.515 -4.363", "N 2.803 8.514 -4.365", "Al 2.212 -0.955 -3.874", "N 0.317 -0.954 -3.868", "Al -0.272 5.503 -3.622", "N 2.803 5.500 -3.621", "Al 2.213 7.221 -3.126", "N 0.316 7.222 -3.120", "Al -0.273 2.488 -2.872", "N 2.808 2.494 -2.878", "Al 2.212 4.209 -2.375", "N 0.321 4.208 -2.380", "Al -0.274 -0.522 -2.122", "N 2.810 -0.525 -2.132", "Al 2.227 1.191 -1.667", "N 0.307 1.191 -1.659", "Al -0.275 7.661 -1.375", "N 2.810 7.655 -1.384", "Al 2.228 9.368 -0.916", "N 0.308 9.371 -0.909", "Al -0.261 4.673 -0.659", "N 2.796 4.660 -0.658", "Al 2.226 6.355 -0.166", "N 0.311 6.366 -0.160", "Al 0.410 1.638 0.166", "N 2.325 1.627 0.160", "Al 2.897 3.320 0.659", "N -0.160 3.333 0.657", "Al 0.408 9.815 0.916", "N 2.328 9.812 0.910", "Al 2.912 0.332 1.376", "N -0.174 0.338 1.385", "Al 0.409 6.803 1.667", "N 2.330 6.802 1.659", "Al 2.911 8.515 2.122", "N -0.174 8.518 2.133", "Al 0.425 3.784 2.375", "N 2.316 3.785 2.380", "Al 2.909 5.505 2.871", "N -0.171 5.499 2.878", "Al 0.423 0.772 3.126", "N 2.320 0.770 3.121", "Al 2.908 2.490 3.622", "N -0.167 2.493 3.621", "Al 0.424 8.949 3.875", "N 2.320 8.947 3.869", "Al 2.907 10.669 4.364", "N -0.167 10.669 4.365", "Al 0.423 5.932 4.618", "N 2.319 5.932 4.615", "Al 2.907 7.655 5.109", "N -0.167 7.654 5.111", "Al 0.421 2.920 5.361", "N 2.319 2.920 5.360"]}, "run_times": ["r²SCAN+rVV10 relaxation of the unit cell in our DFT code, with starts or steps proposed by the learned potential PET-MAD, and its Berry phases (4 atoms): 26 s on 8 vCPUs (AMD EPYC).", "r²SCAN+rVV10 relaxations and elastic bands of a clean wall in our DFT code, with starts or steps proposed by the learned potential PET-MAD (140 atoms): 893 s on 8 vCPUs (AMD EPYC).", "r²SCAN+rVV10 single points in our DFT code, with a search for lower electronic states (140 atoms): 158 s on 8 vCPUs (AMD EPYC).", "LDA relaxation of the unit cell in our DFT code, with starts or steps proposed by the learned potential PET-MAD, and its Berry phases (4 atoms): 17 s on 8 vCPUs (AMD EPYC).", "LDA single points in our DFT code, with a search for lower electronic states (140 atoms): 84 s on 8 vCPUs (AMD EPYC).", "HSE06 relaxation of the unit cell in our DFT code, with starts or steps proposed by the learned potential PET-MAD (4 atoms): 19 s on 8 vCPUs (AMD EPYC).", "HSE06 single points in our DFT code, with a search for lower electronic states (140 atoms): 38 s on one H200.", "r²SCAN relaxation of the unit cell in our DFT code, with starts or steps proposed by the learned potential PET-MAD, and its Berry phases (4 atoms): 22 s on 8 vCPUs (AMD EPYC).", "r²SCAN relaxations and elastic bands of a clean wall in our DFT code, with starts or steps proposed by the learned potential PET-MAD (140 atoms): 819 s on 8 vCPUs (AMD EPYC).", "r²SCAN single points in our DFT code, with a search for lower electronic states (140 atoms): 92 s on 8 vCPUs (AMD EPYC).", "PBEsol relaxation of the unit cell in our DFT code, with starts or steps proposed by the learned potential PET-MAD, and its Berry phases (4 atoms): 20 s on 8 vCPUs (AMD EPYC).", "PBEsol relaxations and elastic bands of a clean wall in our DFT code, with starts or steps proposed by the learned potential PET-MAD (140 atoms): 676 s on 8 vCPUs (AMD EPYC).", "PBEsol single points in our DFT code, with a search for lower electronic states (140 atoms): 64 s on 8 vCPUs (AMD EPYC)."]}